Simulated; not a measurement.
{"formula": "Na3AgSn2O6", "space_group": "C2/m", "property": "refractive index and optical absorption", "method": {"name": "r²SCAN by independent particles, moved to HSE06's gap, without excitons, local fields, phonons or spin–orbit coupling", "program": "dft", "known_error": "In our tests on 54 crystals with direct gaps over 1.2 eV, it missed the refractive index measured below the gap by 3% on average, while Abbe numbers were about a quarter too high, and absorption near the edge was often only half the measured."}, "notes": ["The onsets share the error of HSE06's gap. In our tests on 80 compounds of Cu or Ag, HSE06 missed the measured gap by 0.35 eV on average, and was usually too narrow.", "The remaining notes are on the crystal's structure and ground state.", "r²SCAN puts Cu's and Ag's filled d levels too high, so such a compound's gap is typically 0.8 to 1.5 eV too narrow, and can close."], "structure": {"cell": {"a": 5.632, "b": 9.703, "c": 5.8, "beta": 109.77}, "sites": [["Na", "2a", 0, 0, 0], ["Na", "4g", 0, 0.346, 0], ["Ag", "2d", 0, 0.5, 0.5], ["Sn", "4h", 0, 0.1677, 0.5], ["O", "4i", 0.1914, 0, 0.7166], ["O", "8j", 0.2327, 0.1914, 0.2848]], "relaxed_in": "r²SCAN", "starting_structure": "a calculated one, made by putting other elements into a structure from the Materials Project or the Crystallography Open Database and relaxing it with the learned potential PET-OMat"}, "values": {"refractive_index_at_long_wavelengths": 1.87, "electronic_permittivity": 3.49, "refractive_index_at_589_nm": 1.91, "refractive_index_at_589_nm_by_polarisation": {"perpendicular to the ab plane": 1.86, "along b": 1.94, "along a": 1.94}, "birefringence_at_long_wavelengths": 0.07, "birefringence_at_589_nm": 0.081, "abbe_number": null, "onset_of_direct_absorption_at_1_per_μm_eV": 3.6, "onset_above_band_gap_eV": 1.22, "onset_of_direct_absorption_at_10_per_μm_eV": 4.62, "direct_absorption_at_589_nm_per_μm": 0, "efficiency_of_an_ideal_solar_cell_0.5_μm_thick_by_direct_absorption_percent": 3.3}, "ground_state": {"method": "r²SCAN", "program": "dft", "energy_above_hull_meV_per_atom": 40, "magnetic_order": "none"}, "notes_on_the_results": {"notes": ["Every transition is moved up by 1.11 eV, which makes the least direct gap 2.38 eV, as in HSE06. That is also its band gap.", "The transition across r²SCAN's least direct gap, at Γ, is forbidden or nearly so: its Kane energy 2|p|²/m is under 0.01 eV. The first transition at that point whose mean Kane energy is 1 eV or more lies 1.74 eV higher.", "Direct absorption that is under 1 per μm, but can still matter in a thick piece, begins at the least direct gap of 2.38 eV.", "Some polarisation reaches 1 per μm at 3.26 eV, and at 4.10 eV all of them do, a spread of 0.84 eV. The first polarisation lies along a and the last nearly perpendicular to the ab plane, 88° apart.", "Up to 9 eV, the mean ε₂, smoothed by 0.1 eV, has peaks of 2.0 at 6.5 eV and 3.0 at 8.4 eV.", "The mean index rises by 0.0384 from 656 to 486 nm, for an Abbe number of 23.8, which doesn't count, since the crystal absorbs at or near those wavelengths.", "Sunlight (AM1.5G) offers 7.8 mA/cm² above the band gap of 2.38 eV, of which a film 500 nm thick on a mirror, with no reflection at its front, absorbs 1.8. With only the radiative loss of a perfect absorber with that gap, a film's efficiency would be 3.3%."]}, "run_times": {"this_property": ["HSE06 single point with band energies (12 atoms, 96 k-points, bands at 5 k-points): 33 s on 16 vCPUs (Intel Xeon).", "r²SCAN single point with independent-particle optics (12 atoms, 5×5×5 k-mesh, 89 bands, k·p interpolation between the k-points): 44 s on 4 vCPUs (Intel Xeon).", "r²SCAN single point with independent-particle optics (12 atoms, 5×5×5 k-mesh, 1 k-point for the optics, 16 empty bands): 13 s on 4 vCPUs (Intel Xeon).", "Together these used 13 vCPU-minutes."]}}